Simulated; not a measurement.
{"formula": "MgCo4(P2O7)4", "space_group": "P1", "property": "orbital make-up of the electronic states", "method": {"name": "r²SCAN+U (U = 2.3 eV on Co), with Löwdin's projections of the states", "program": "our DFT code", "known_error": "In our tests on eleven compounds of Cr to Ni, VASP's U, which acts on other orbitals than our DFT code's, gave the d states 1 to 9 points more of the valence edge, in one made the lowest empty state another band's, and moved the d states' centre up by up to 0.4 eV and the anion's p down by up to 0.6 in the five where those were compared, while another choice of orbitals often changes a share by 10 to 60% of itself."}, "notes": ["Our DFT code projects the states on free atoms' orbitals, made orthogonal by Löwdin's method, and our own script averages over energy, so counts and shares are approximate.", "A shell's centre is the mean energy of the middle 80% of its filled states, over all its element's atoms, and its marks are the means around their 10% and 90% points. Its count includes its share of the bonds, so a formally empty shell has one too.", "What a shell has below the lowest energy that is counted, as in the 2s bands of N, O and F, is left out, so its count can be short.", "Energies are from the valence-band top, and states are counted down to −12 eV. A shell may have gaps between its marks, so its centre is a mean and needn't be a level. Weight in a distant band can pull a mark far out, and the centre too.", "The U lowers the filled states of the shell that it acts on and raises the empty ones, so these figures depend on its size.", "The shares of the highest filled and the lowest empty state are means over any states that are degenerate with them. Those within 0.3 eV can differ, since a flatter band nearby can outweigh that state.", "The rest of the states lies in shells that aren't named, such as most elements' outer s, or in no orbital, as between the atoms. Most metals' empty p shells aren't projected on, so their neighbours' counts and shares take in part of that weight.", "The remaining notes are on the crystal's structure and ground state.", "In our tests on oxides, the gap in r²SCAN with a U missed measured ones by 0.5 eV on average, and was about as often too wide as too narrow.", "r²SCAN+U can choose the wrong magnetic order, or give one to a crystal that really has none."], "caution": "The crystal's structure or ground state is in some doubt; see the notes after the results.", "values": {"filled_shells": {"Co 3d": {"electrons_per_atom": 6.8, "centre_eV": -4.54, "lower_mark_eV": -7.2, "upper_mark_eV": -1.2}, "P 3p": {"electrons_per_atom": 1.1, "centre_eV": -5.49, "lower_mark_eV": -9.0, "upper_mark_eV": -2.1}, "O 2p": {"electrons_per_atom": 5.0, "centre_eV": -3.1, "lower_mark_eV": -7.1, "upper_mark_eV": -0.6}}, "shares_within_0.3_eV_of_the_valence_band_top_percent": {"O 2p": 90, "Co 3d": 7, "P 3p": 1, "the rest": 2}, "shares_within_0.3_eV_of_the_conduction_band_bottom_percent": {"O 2p": 81, "Co 3d": 16, "P 3p": 1, "the rest": 3}, "shares_of_the_highest_filled_state_percent": {"O 2p": 90, "Co 3d": 8, "P 3p": 1, "the rest": 2}, "shares_of_the_lowest_empty_state_percent": {"O 2p": 80, "Co 3d": 16, "P 3p": 1, "the rest": 3}, "other_spins_edge_below_the_valence_band_top_eV": 0.1, "other_spins_edge_above_the_conduction_band_bottom_eV": 1.15, "top_and_bottom_have_opposite_spins": false}, "structure": {"cell": {"a": 6.72, "b": 7.9, "c": 9.282, "alpha": 90.02, "beta": 108.95, "gamma": 90.52}, "sites": [["Mg", "1a", -0.0022, -0.0059, -0.0009], ["Co", "1a", 0.448, 0.8921, 0.5337], ["Co", "1a", 0.4566, 0.845, 0.0348], ["Co", "1a", 0.889, 0.3495, 0.5404], ["Co", "1a", 0.8864, 0.3914, 0.047], ["P", "1a", 0.1006, 0.1382, 0.3384], ["P", "1a", 0.1198, 0.5795, 0.8375], ["P", "1a", 0.2277, 0.6651, 0.2489], ["P", "1a", 0.234, 0.0764, 0.7446], ["P", "1a", 0.6412, 0.5381, 0.2429], ["P", "1a", 0.6393, 0.2026, 0.7389], ["P", "1a", 0.696, 0.0213, 0.3378], ["P", "1a", 0.7132, 0.7087, 0.8272], ["O", "1a", 0.0263, 0.1631, 0.6833], ["O", "1a", 0.0287, 0.5627, 0.2036], ["O", "1a", 0.0493, 0.176, 0.168], ["O", "1a", 0.0866, 0.2899, 0.4316], ["O", "1a", 0.0899, 0.5108, 0.6818], ["O", "1a", 0.0984, 0.449, 0.9514], ["O", "1a", 0.2218, 0.8093, 0.1343], ["O", "1a", 0.2479, 0.0135, 0.9062], ["O", "1a", 0.2644, 0.9293, 0.6486], ["O", "1a", 0.2681, 0.7304, 0.4108], ["O", "1a", 0.3155, 0.0544, 0.3933], ["O", "1a", 0.3315, 0.6768, 0.8963], ["O", "1a", 0.4039, 0.532, 0.2425], ["O", "1a", 0.4134, 0.2174, 0.7598], ["O", "1a", 0.5717, 0.7142, 0.6617], ["O", "1a", 0.5671, 0.0222, 0.1652], ["O", "1a", 0.643, 0.0331, 0.6599], ["O", "1a", 0.6391, 0.8721, 0.4216], ["O", "1a", 0.6634, 0.7082, 0.1704], ["O", "1a", 0.6793, 0.3494, 0.6483], ["O", "1a", 0.6741, 0.3913, 0.1458], ["O", "1a", 0.6819, 0.1961, 0.3968], ["O", "1a", 0.6948, 0.5387, 0.8933], ["O", "1a", 0.7021, 0.8607, 0.9277], ["O", "1a", 0.7812, 0.5321, 0.4074], ["O", "1a", 0.7983, 0.194, 0.9003], ["O", "1a", 0.9355, -0.008, 0.3474], ["O", "1a", 0.9539, 0.7302, 0.8278]], "relaxed_in": "r²SCAN+U (U = 2.3 eV on Co)", "starting_structure": "a calculated one from the Materials Project"}, "ground_state": {"method": "r²SCAN+U", "program": "our DFT code", "energy_above_hull_meV_per_atom": 106, "magnetic_order": "ferrimagnetic", "kind_of_order_is_decided_in_this_method": false}, "notes_on_the_results": {"notes": ["The remaining notes are on the crystal's structure and ground state.", "The magnetic order is undecided, since the lowest states are too close to rank with confidence.", "The electrons with a U may settle in several states, and this is the lowest that a search found in this cell."]}, "run_times": {"this_property": ["Our DFT code, r²SCAN+U single point with density of states (41 atoms, 120 k-points, 441-point k-mesh for the density of states, spin-polarised): 11 min on 16 vCPUs (AMD EPYC)."]}}